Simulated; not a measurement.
{"formula": "LaOTeSe2", "space_group": "P4/nmm", "property": "phonon spectrum", "method": {"name": "harmonic phonons by finite displacements in r²SCAN", "program": "The DFT code for the forces and phonopy 4.13 for the interpolation, with our own scripts for the force constants and sums", "known_error": "In our tests on crystals that r²SCAN makes metals without moments, the entropy at 298 K was typically 2% from the measured one and at worst 13% too low (13 crystals), the highest optical frequency at Γ, without any longitudinal shift, typically 4% and at worst 14% (14), and the zone's boundary wasn't tested."}, "notes": ["The force constants are from frozen waves at 6 distinct wavevectors, on a superlattice that is at least 8 Å across. The softest waves were calculated again with more k-points.", "The electrons are smeared by 0.15 eV, which weakens any anomaly that comes from the Fermi surface.", "On a superlattice under 10 Å across the displacements may be off by 5% or more, since it has few of the long waves on which they rest.", "The sums over the modes are given whether or not the crystal survives to each temperature, and leave out anharmonicity, thermal expansion and the electrons' part.", "The k-points can move a metal's low modes far: in our tests a denser mesh raised one by half in one metal, and made a large imaginary one real in another.", "An instability that the Fermi surface causes between the calculated wavevectors could be missed, as could a weak one to a uniform strain.", "The Debye temperature is that of a Debye spectrum with the same mean frequency, and can lie far from the usual one, which rests on the sound waves.", "The dispersion's lines are in the reciprocal axes of the conventional cell, and run from Γ up to the wave that doubles the primitive cell. A point with * is interpolated, which is least sure for the lowest branches, and can make a real mode imaginary. On a superlattice under 10 Å across, a low mode with * can be off by half or more, as one was in our test of HfVGe.", "The values leave out spin–orbit coupling."], "values": {"has_imaginary_modes": false, "highest_frequency_cm-1": 502, "optical_frequencies_at_gamma_cm-1": [41, 41, 42, 42, 67, 71, 82, 82, 110, 110, 119, 134, 134, 140, 147, 147, 156, 156, 180, 208, 237, 275, 275, 301, 405, 405, 444], "frequencies_at_zone_boundary_cm-1": {"Z": [17, 17, 27, 27, 35, 47, 50, 50, 81, 82, 82, 110, 110, 123, 133, 133, 139, 146, 146, 154, 154, 181, 212, 242, 275, 275, 301, 405, 405, 452], "A": [67, 67, 68, 68, 82, 82, 93, 93, 96, 96, 101, 101, 105, 105, 115, 115, 119, 119, 135, 135, 202, 202, 216, 216, 252, 252, 286, 286, 501, 501], "M": [67, 67, 68, 68, 82, 82, 93, 93, 95, 95, 101, 101, 102, 102, 115, 115, 121, 121, 134, 134, 202, 202, 216, 216, 252, 252, 286, 286, 502, 502], "X": [71, 71, 77, 77, 88, 88, 88, 88, 96, 96, 101, 101, 108, 108, 119, 119, 127, 127, 146, 146, 180, 180, 217, 217, 321, 321, 345, 345, 437, 437], "R": [73, 73, 77, 77, 79, 79, 88, 88, 101, 101, 103, 103, 108, 108, 118, 118, 127, 127, 146, 146, 180, 180, 216, 216, 321, 321, 345, 345, 438, 438]}, "dispersion_cm-1": {"(ζ, 0, 0)": {"ζ = 0": [0, 0, 0, 41, 41, 42, 42, 67, 71, 82, 82, 110, 110, 119, 134, 134, 140, 147, 147, 156, 156, 180, 208, 237, 275, 275, 301, 405, 405, 444], "ζ = 1/4*": [37, 38, 49, 55, 60, 69, 78, 84, 88, 101, 106, 109, 111, 124, 125, 126, 129, 136, 147, 152, 165, 171, 210, 229, 287, 296, 359, 388, 394, 438], "ζ = 1/2": [71, 71, 77, 77, 88, 88, 88, 88, 96, 96, 101, 101, 108, 108, 119, 119, 127, 127, 146, 146, 180, 180, 217, 217, 321, 321, 345, 345, 437, 437]}, "(ζ, ζ, 0)": {"ζ = 0": [0, 0, 0, 41, 41, 42, 42, 67, 71, 82, 82, 110, 110, 119, 134, 134, 140, 147, 147, 156, 156, 180, 208, 237, 275, 275, 301, 405, 405, 444], "ζ = 1/4*": [53, 62, 62, 66, 69, 73, 81, 83, 95, 101, 105, 113, 116, 117, 125, 126, 129, 132, 134, 147, 172, 173, 211, 224, 254, 314, 346, 367, 411, 466], "ζ = 1/2": [67, 67, 68, 68, 82, 82, 93, 93, 95, 95, 101, 101, 102, 102, 115, 115, 121, 121, 134, 134, 202, 202, 216, 216, 252, 252, 286, 286, 502, 502]}, "(0, 0, ζ)": {"ζ = 0": [0, 0, 0, 41, 41, 42, 42, 67, 71, 82, 82, 110, 110, 119, 134, 134, 140, 147, 147, 156, 156, 180, 208, 237, 275, 275, 301, 405, 405, 444], "ζ = 1/4*": [11, 11, 22, 33, 33, 47, 47, 57, 79, 82, 82, 110, 110, 121, 134, 134, 139, 146, 146, 155, 155, 180, 210, 239, 275, 275, 301, 405, 405, 448], "ζ = 1/2": [17, 17, 27, 27, 35, 47, 50, 50, 81, 82, 82, 110, 110, 123, 133, 133, 139, 146, 146, 154, 154, 181, 212, 242, 275, 275, 301, 405, 405, 452]}}, "density_of_states": {"bin_width_cm-1": 40, "percent_of_modes": [2, 17, 31, 18, 6, 7, 3, 5, 3, 3, 2, 3, 1]}, "mean_frequency_cm-1": 164, "mean_frequency_by_element_cm-1": {"La": 130, "O": 351, "Te": 106, "Se": 116}, "debye_temperature_of_the_mean_frequency_K": 314, "widest_gap_cm-1": 8, "branch_groups": [{"branches": 22, "range_cm-1": [0, 202], "kinetic_energy_percent": {"Se": 48, "La": 26, "Te": 25}}, {"branches": 2, "range_cm-1": [208, 242], "kinetic_energy_percent": {"Se": 69, "Te": 28}}, {"branches": 6, "range_cm-1": [250, 502], "kinetic_energy_percent": {"O": 96}}], "zero_point_energy_meV_per_atom": 30.5, "vibrational_free_energy_meV_per_atom": {"50 K": 30, "100 K": 25, "200 K": 2, "298 K": -31, "600 K": -174, "1000 K": -424}, "vibrational_entropy_J_per_K_mol_atoms": {"50 K": 5.1, "100 K": 14.2, "200 K": 27.7, "298 K": 36.7, "600 K": 53.5, "1000 K": 66.1}, "isochoric_heat_capacity_J_per_K_mol_atoms": {"50 K": 9.4, "100 K": 16.6, "200 K": 21.7, "298 K": 23.3, "600 K": 24.5, "1000 K": 24.8}, "isochoric_specific_heat_at_298_K_J_per_g_K": 0.264, "mean_on_site_force_constant_N_per_m": {"La": 166, "O": 123, "Te": 102, "Se": 73}, "rms_displacement_along_one_axis_at_298_K_Å": {"La": 0.086, "O": 0.092, "Te": 0.099, "Se": 0.109}, "rms_displacement_along_one_axis_at_0_K_Å": {"La": 0.035, "O": 0.058, "Te": 0.039, "Se": 0.047}, "rms_displacement_by_axis_at_298_K_Å": {"La": {"c": 0.103, "perpendicular to c": 0.077}, "O": {"c": 0.107, "perpendicular to c": 0.083}, "Te": {"c": 0.1, "perpendicular to c": 0.099}, "Se": {"c": 0.102, "perpendicular to c": 0.112}}}, "structure": {"origin_choice": 2, "cell": {"a": 4.15, "c": 13.925}, "sites": [["La", "2c", 0.25, 0.25, 0.0874], ["O", "2a", 0.75, 0.25, 0], ["Te", "2c", 0.25, 0.25, 0.6226], ["Se", "2c", 0.25, 0.25, 0.3881], ["Se", "2c", 0.25, 0.25, 0.8056]], "relaxed_in": "r²SCAN", "starting_structure": "a calculated one from the Alexandria database"}, "ground_state": {"method": "r²SCAN", "program": "dft", "energy_above_hull_meV_per_atom": 0, "magnetic_order": "none"}, "notes_on_the_results": {"notes": ["The zone's boundary is listed only where a wave doubles the cell. The softest mode there has 49% of its kinetic energy on La, 32% on Se and 14% on Te, and moves the atoms mostly perpendicular to c."]}, "run_times": {"this_property": ["r²SCAN single point (10 atoms, 256 k-points): 21 s on 4 vCPUs (AMD EPYC).", "r²SCAN single point, 37 runs: from 17 s (10 atoms, 256 k-points) to 2.1 min (20 atoms, 400 k-points) on 16 vCPUs, summing to 30 min.", "phonopy, phonon spectrum and thermal properties from given force constants (10 atoms): 2 s on 4 vCPUs (AMD EPYC).", "phonopy, phonon density of states from given force constants (10 atoms): 2 s on 4 vCPUs (AMD EPYC).", "phonopy, phonon dispersion from given force constants (10 atoms): 2 s on 4 vCPUs (AMD EPYC).", "Together these used 8.1 vCPU-hours."]}}